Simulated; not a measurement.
{"material": "amorphous Ge₈Te₇₈Se₁₄", "nominal_atomic_percent": {"Ge": 8.0, "Se": 14.0, "Te": 78.0}, "how_its_cells_were_made": "A learned potential (a NEP) cooled 6 melts of about 100 atoms (starting temperature 1200 K) at 0.7 to 2.1 K/ps, under 0.3 GPa, and another, PET-MAD, annealed them. VASP, in r²SCAN+rVV10 without spin, then relaxed each glass's atoms and volume at 0 K. The melts were cooled under a load, which was chosen to bring six trial glasses near their measured densities. So fast a quench leaves more disorder than a real glass has, and the composition may really crystallise or unmix.", "cell": "Number 2 of 6. One cell's values scatter about the glass's.", "atoms_in_the_cell": {"Ge": 8, "Se": 14, "Te": 78}, "structure": {"method": "A learned potential's quench, last relaxed in r²SCAN+rVV10 by our DFT code.", "cubic_cell_side_angstrom": 15.299, "positions_angstrom": {"Ge": [[0.4, 7.64, 4.46], [12.32, 7.7, 5.13], [10.04, 12.18, 8.19], [1.0, 12.83, 14.43], [14.68, 7.34, 7.89], [14.15, 13.2, 1.97], [9.08, 9.73, 5.73], [7.46, 13.0, 5.24]], "Se": [[14.86, 14.37, 13.36], [1.18, 13.27, 1.55], [14.53, 6.05, 9.9], [8.18, 8.7, 7.69], [14.0, 9.3, 4.64], [7.32, 10.72, 4.48], [1.67, 14.53, 9.99], [10.11, 8.12, 4.31], [12.3, 7.52, 7.51], [0.51, 6.04, 6.24], [0.19, 1.51, 4.85], [9.04, 14.27, 3.99], [11.81, 13.4, 9.09], [10.85, 11.2, 6.19]], "Te": [[8.07, 5.71, 13.93], [15.07, 13.22, 11.04], [13.84, 11.47, 8.48], [13.0, 3.47, 10.96], [6.28, 0.06, 0.1], [1.49, 6.64, 11.01], [0.77, 9.49, 8.29], [2.84, 11.61, 7.27], [2.54, 2.44, 12.79], [4.27, 5.64, 4.68], [13.02, 1.71, 4.66], [14.4, 3.04, 13.85], [4.7, 11.63, 1.76], [11.75, 7.67, 12.99], [6.23, 1.99, 2.01], [10.66, 5.12, 12.43], [5.85, 5.7, 7.09], [7.54, 11.74, 13.16], [3.39, 13.22, 13.45], [7.66, 4.46, 9.68], [5.92, 8.12, 2.05], [5.37, 2.49, 8.92], [4.17, 2.92, 5.2], [9.37, 10.39, 9.99], [12.15, 2.7, 7.24], [5.18, 14.09, 4.54], [5.66, 0.27, 10.55], [15.16, 6.85, 13.62], [0.39, 14.22, 5.63], [11.83, 1.1, 11.84], [3.39, 1.99, 2.68], [7.88, 0.95, 12.0], [6.75, 5.6, 3.03], [2.26, 0.92, 15.15], [2.74, 4.98, 1.11], [5.21, 2.94, 13.19], [9.97, 12.41, 11.85], [5.65, 9.85, 7.66], [1.87, 7.46, 0.1], [1.97, 11.45, 4.58], [10.86, 11.83, 2.27], [0.37, 10.34, 13.94], [12.64, 5.35, 4.03], [13.17, 10.98, 0.99], [14.88, 6.07, 2.49], [4.29, 10.81, 14.43], [7.63, 13.19, 7.84], [9.35, 2.61, 1.87], [9.76, 1.23, 9.92], [10.45, 14.04, 0.61], [12.96, 7.15, 0.22], [12.16, 3.97, 15.12], [4.04, 14.2, 7.01], [6.11, 10.69, 10.56], [9.27, 5.37, 1.32], [3.55, 9.74, 11.2], [3.14, 4.33, 10.08], [7.94, 1.22, 7.05], [8.08, 3.51, 5.47], [8.34, 9.13, 1.18], [5.15, 5.12, 14.96], [0.13, 2.19, 1.11], [7.07, 13.04, 1.45], [9.74, 6.42, 10.11], [13.04, 9.69, 10.46], [2.67, 8.84, 3.97], [12.95, 0.07, 1.09], [13.45, 13.16, 4.52], [10.19, 1.83, 14.54], [6.73, 6.78, 11.25], [8.01, 8.97, 13.76], [13.03, 10.92, 12.91], [0.04, 1.32, 9.85], [10.26, 0.18, 5.87], [10.41, 4.69, 6.5], [4.28, 7.33, 12.65], [4.27, 7.52, 8.43], [1.37, 3.1, 8.32]]}}, "density": {"method": "The volume that VASP's r²SCAN+rVV10 gave after the learned potential's quench.", "known_error": "It was about 4% under the measured density in 32 chalcogenide glasses and films.", "g_per_cm3": 5.4}, "thermal_conductivity": {"method": "Calculated by the harmonic theory of Allen and Feldman, in r²SCAN+rVV10 without spin, by our plane-wave PAW DFT code. That relaxed the cell's atoms again at its volume, to 0.003 eV/Å, and found its force constants by perturbation theory, at 300 eV and Γ. They were interpolated to 4×4×4 wavevectors, with the long-ranged forces of the Born charges. A mode's diffusivity sums its couplings to the others by the heat flux, and we gave that sum's delta function a Gaussian's standard deviation of 0.27 meV, which is four spacings of the lower half of the modes. The modes have Bose–Einstein statistics, and the structure is frozen at every temperature. Anharmonicity, the long free paths of sound waves, any electrons' heat and a film's interfaces are left out.", "known_error": "It usually reads low, and it failed its check on changes. For about 35 chalcogenide glasses and films at room temperature, it gave a median of about 0.75 of the measured value, and 0.6 to 1.15 for eight in ten. Most bulk selenides read about 0.7, as did Ge₂Sb₂Te₅, the best-measured film, while one laboratory's films and two Te-rich glasses mostly read high. It followed the changes among bulk Ge–Ga–Se glasses, but among like tellurides it did worse than assuming none. Other temperatures are unchecked, and many such glasses soften or crystallise below 600 K.", "at_300_k_w_per_m_k": 0.127, "along_x_y_and_z_at_300_k_w_per_m_k": [0.146, 0.109, 0.127], "by_temperature_w_per_m_k": {"100 K": 0.121, "150 K": 0.125, "200 K": 0.126, "250 K": 0.127, "300 K": 0.127, "400 K": 0.128, "500 K": 0.128, "600 K": 0.128}}, "dielectric_response": {"method": "Perturbation theory in r²SCAN+rVV10 by our DFT code, on one shifted k-point, with the ions' part from the harmonic modes at Γ. One soft mode can dominate that part in a cell.", "known_error": "These weren't checked against measurements, and defect levels in a quenched cell's gap can inflate them. In 99 chalcogenide cells the electronic constant was a median 6% above that of a method in VASP, and the static one 9%. In this cell, the program warned that the k-points may be too few for this response.", "electronic_dielectric_constant": 17.1, "static_dielectric_constant": 35.8, "mean_born_charges_e": {"Ge": 2.61, "Se": -1.88, "Te": 0.07}}, "notes_on_the_results": {"remarks": ["1 of the 6 melts showed Bragg peaks at first, and ended amorphous only when cooled again, faster."]}, "run_times": ["r²SCAN+rVV10 relaxation, perturbation theory with a field and Allen–Feldman sums in our DFT code (100 atoms): 3,866 s on 16 vCPUs (AMD EPYC)."]}